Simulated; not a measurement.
{"formula": "Hf2FeNi", "space_group": "P4/mmm", "property": "electric field gradients and quadrupole couplings", "method": {"name": "r²SCAN", "program": "our DFT code", "known_error": "In our tests on 74 crystals, none a known magnet or with a U, 83 quadrupole couplings lay typically 10% from the measured ones, but small ones can be far off, and in four salts with nearly degenerate d orbitals Fe's Mössbauer splittings were mostly 1.6 to 3 times too large."}, "notes": ["The gradients are for atoms at rest. Vzz is the tensor's principal value of largest size. A coupling is the size of eQVzz/h, for the isotope's tabulated quadrupole moment Q (Stone, IAEA, INDC(NDS)-0833, 2021).", "Spin–orbit coupling is left out, which can move the gradients at and beside Hf. In our tests it moved some heavy elements' by next to nothing, and Bi's in Bi₂Se₃ by over half.", "The gradient at Ni is less sure than the known error says. In our repeats of gradients over 0.3 × 10²¹ V/m² that passed our other checks, our DFT code's and VASP's sizes differed by over a quarter at 17 of 48 sites of Ni and 12 of 44 of Ir, against 4% of all others.", "The gradients are those of the magnetic state, whose order, uneven filling of the orbitals or slight distortion can give a site a gradient or an asymmetry that the structure's symmetry forbids. Where it makes a site's atoms differ, the largest is given. An NQR line leaves out the hyperfine field of that order, which would split it.", "The remaining notes are on the crystal's structure and ground state.", "r²SCAN puts the magnetic metals Cr, Fe and Co too low in energy beside many of their compounds, so one that has been made can seem unstable, most of all where that element is among its competing phases.", "r²SCAN can give a metal moments that are too large, or that the real one lacks, and can choose the wrong order."], "caution": "Some of these results are doubtful; see the notes after them.", "values": {"sites": {"Hf": {"Vzz_1e21_V_per_m2": 3.01, "asymmetry": 0.0, "Vzz_axis": "along c", "isotope": "177Hf", "quadrupole_coupling_size_MHz": 245, "highest_NQR_line_MHz": 52.5}, "Fe": {"Vzz_1e21_V_per_m2": 1.08, "asymmetry": 0.0}, "Ni": {"Vzz_1e21_V_per_m2": -0.4, "asymmetry": 0.0, "isotope": "61Ni", "quadrupole_coupling_size_MHz": 1.57, "highest_NQR_line_MHz": 0.783}}}, "structure": {"cell": {"a": 3.178, "c": 6.249}, "sites": [["Hf", "2g", 0, 0, 0.2463], ["Fe", "1c", 0.5, 0.5, 0], ["Ni", "1d", 0.5, 0.5, 0.5]], "relaxed_in": "r²SCAN", "starting_structure": "a calculated one from the Alexandria database"}, "ground_state": {"method": "r²SCAN", "program": "our DFT code", "energy_above_hull_meV_per_atom": 67, "magnetic_order": "ferromagnetic"}, "notes_on_the_results": {"notes": ["At Fe and Ni, a coarser mesh of k-points may change the gradient by up to a quarter, or by 0.04 × 10²¹ V/m² where it is small."]}, "run_times": {"this_property": ["Our DFT code, r²SCAN single point with electric field gradients, 2 runs (4 atoms, spin-polarised): 52 s (5,832 k-points) and 2.1 min (15,552 k-points) on 16 vCPUs (AMD EPYC)."]}}